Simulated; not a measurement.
{"formula": "MoS2", "space_group": "R3m", "property": "a dopant's or impurity's charge states, levels and formation energy", "of": {"defect": "N on S's site", "site": ["S", "3a", 0, 0, 0.2497]}, "series": ["Guests on S's site in MoS2 (R3m)", "N on S's site in different crystals"], "results": {"r²SCAN+rVV10": {"method": {"name": "r²SCAN+rVV10 supercell at one k-point, searched from several starting structures in PBEsol, corrected for its size, and set against HSE06's band edges, with the energies of the states that are stable or nearly so from a larger supercell of 96 atoms at four k-points", "program": "VASP 6.6.1 for the supercells and the alignment of the band edges, and our DFT code for the host's permittivities, gap in HSE06 and competing phases, with our own scripts for the search, the relaxations and the size correction", "known_error": "As it's run here, 23 levels of single acceptors were 0.20 eV from measured ones on average, or 48% of their mean depth, and mostly too deep. It gave no value for 1 more, which may be the harder ones. The tests of the method as it's run here weren't blind: the calculation, and our rules for which values count, were refined after results on those cases had been seen, though nothing was fitted to them. With earlier builds and no larger supercell, a blind test missed our pass mark on 15 acceptors, whose depths were 0.20 eV from measured ones on average (75% of the mean depth), and mostly too large. Formation energies were checked only for 8 interstitial 3d metals in Si, and were 0.43 eV (16%) from measured ones on average, and mostly too low.", "formation_energies": "They are VASP's, all raised by 0.12 eV, which is our DFT code's difference from it on single points at a charge of −1, each with its own elements. That is because VASP's PAW files here are lighter."}, "values": {"host_band_gap_in_HSE06_eV": 1.43, "stable_charges": [0, -1], "transition_levels": [{"charges": "0/-1", "above_valence_band_eV": 0.12, "below_conduction_band_eV": 1.31, "kind": "probably a shallow acceptor"}], "formation_energy_with_fermi_level_at_valence_band_top_eV": {"0": 1.75, "-1": 1.87}, "formation_energy_with_fermi_level_in_mid_gap_eV": 1.15, "growth_for_these_energies": {"favours_the_defect": "most", "chemical_potentials_from_elements_at_0_K_eV": {"N": -1.03, "S": -1.38}, "in_equilibrium_with": ["N₂ gas at 1000 K and 1 bar", "solid Mo₅N₆ (structure by analogy)"]}, "unpaired_electrons": {"0": 1, "-1": 0}}, "bader_charges": {"method": "Bader's partition of r²SCAN+rVV10's density in our DFT code, on VASP's structures and spins, in units of e. They are usually much smaller than formal charges.", "by_the_cell's_charge": {"0": {"guest": -1.12, "atom_that_it_replaces": -0.66, "nearest_neighbours": [{"element": "Mo", "count": 3, "mean_charge": 1.46, "in_the_perfect_crystal": 1.33}]}, "−1": {"guest": -1.17, "atom_that_it_replaces": -0.66, "nearest_neighbours": [{"element": "Mo", "count": 3, "mean_charge": 1.45, "in_the_perfect_crystal": 1.33}]}}}, "second_code": {"method": "Our DFT code repeated the stable states in r²SCAN+rVV10 as single points on VASP's structures and spins, with its own PAW files and its own energies of the elements. It then searched each for a lower electronic state, with the spin free and the atoms held. The structures, the band edges, any change in a larger supercell and any hydrogen-like estimate are taken from the first calculation, so those aren't checked.", "levels_above_valence_band": {"(0/−1)": {"VASP_eV": 0.12, "dft_eV": 0.1, "difference_as_percent_of_the_gap": -0.7}}, "formation_energy_from_the_elements_in_mid_gap": {"VASP_eV": 1.38, "dft_eV": 1.5, "difference_as_percent": 8.8}, "search_by_charge": {"0": "It found no state more than 0.05 eV lower.", "−1": "It found no state more than 0.05 eV lower."}}}, "HSE06": {"method": {"name": "HSE06 supercell at one k-point, with the atoms relaxed from where r²SCAN+rVV10 left them after a search in PBEsol, and corrected for its size, with r²SCAN+rVV10's changes of energy in a larger supercell of 96 atoms at four k-points", "program": "Our DFT code, after the semilocal runs in VASP 6.6.1, with our own scripts for the search, the relaxations and the size correction", "known_error": "As it's run here, 22 levels of single acceptors were 0.12 eV from measured ones on average, or 29% of their mean depth. It gave no value for 2 more, which may be the harder ones. The tests of the method as it's run here weren't blind: the calculation, and our rules for which values count, were refined after results on those cases had been seen, though nothing was fitted to them."}, "values": {"host_band_gap_eV": 1.3, "stable_charges": [0, -1], "transition_levels": [{"charges": "0/-1", "above_valence_band_eV": 0.26, "below_conduction_band_eV": 1.04, "doubt": "Its hole may be widely spread, which in so small a cell makes it too deep"}]}}, "DD-RSH-CAM": {"method": {"name": "DD-RSH-CAM supercell at one k-point, with the atoms relaxed from where r²SCAN+rVV10 left them after a search in PBEsol, and corrected for its size, with r²SCAN+rVV10's changes of energy in a larger supercell of 96 atoms at four k-points", "program": "Our DFT code, after the semilocal runs in VASP 6.6.1, with our own scripts for the search, the relaxations and the size correction", "known_error": "As it's run here, 20 levels of single acceptors were 0.53 eV from measured ones on average, or 122% of their mean depth, and mostly too deep. We count that as a miss. It gave no value for 4 more, which may be the harder ones. The tests of the method as it's run here weren't blind: the calculation, and our rules for which values count, were refined after results on those cases had been seen, though nothing was fitted to them."}, "values": {"host_band_gap_eV": 1.32, "stable_charges": [0, -1], "transition_levels": [{"charges": "0/-1", "above_valence_band_eV": 0.32, "below_conduction_band_eV": 1.01, "doubt": "Its hole may be widely spread, which in so small a cell makes it too deep"}]}}}, "agreement": "The functionals r²SCAN+rVV10, HSE06 and DD-RSH-CAM agree that this defect can turn negative (an acceptor level), and that it is stable at a charge of 0 and −1. A level counts here however deep it is, and needn't dope the crystal. The one level that can be compared is (0/−1): r²SCAN+rVV10, HSE06 and DD-RSH-CAM put it 8%, 20% and 24% of the way up their gaps, and differ by 16% of the gap. These results aren't independent: the hybrids start from r²SCAN+rVV10's structures and spins, or from each other's, and try no other charge, and r²SCAN+rVV10 takes HSE06's band edges.", "formation_energy_from_the_elements_in_mid_gap": {"about": "The guest comes from its element at 0 K, and any atom that it replaces returns to its own, so no compound limits their chemical potentials. The Fermi level is in the middle of HSE06's gap, and each method has its own lowest charge there. The elements have r²SCAN's structures and magnetic orders in each method, but for weak moments and moves worth under 0.05 eV, and any change that r²SCAN found in a larger supercell is added in each. Unless it's noted otherwise, the r²SCAN and rev-vdW-DF2 values are VASP's, shifted by our DFT code's difference from it on single points in r²SCAN. The HSE06 value comes from the same code and supercells as its levels, with no dispersion forces. The rev-vdW-DF2 value comes from single points in VASP on r²SCAN's structures and spins, at each charge within 0.5 eV of the lowest in r²SCAN. HSE06's and rev-vdW-DF2's formation energies haven't been checked against measurements.", "r²SCAN+rVV10": {"program": "VASP, shifted towards our DFT code", "charge": -1, "energy_eV": 1.5}, "HSE06": {"program": "our DFT code", "charge": -1, "energy_eV": 1.77, "by_charge_with_fermi_level_at_valence_band_top_eV": {"0": 2.15, "−1": 2.42}}, "rev-vdW-DF2": {"program": "VASP, shifted towards our DFT code", "charge": -1, "energy_eV": 1.46}, "agreement": {"on_the_sign": "they agree", "spread_eV": 0.31, "spread_as_percent_of_the_mean_size": 20}}, "explaining_quantities": {"about": "These are for the first supercell, and the charges that came out stable, except those whose energy is only an estimate. Each functional relaxes from the last one's structure, and stops once it's predicted to gain under 8 meV more (16 in r²SCAN, after its first step), so distances may be a few hundredths of an Å off its own minimum, or still the last one's. One k-point can split bonds that should be equal, by as much as 6% for a soft centre in a narrow gap, and so a splitting of that size doesn't show a real distortion. A guest's move off its site may be false too. Orbitals are Kohn–Sham ones at the supercell's one k-point, which misses the band edges, and count from that functional's own valence-band top with no correction for the cell's charge, so they aren't transition levels. The nearest atoms needn't all be bonded.", "host_band_edges_on_r²SCAN+rVV10's_structure_with_the_mean_potentials_aligned": {"r²SCAN+rVV10": {"valence_band_top_eV": 0.0, "conduction_band_bottom_eV": 1.03}, "HSE06": {"valence_band_top_eV": -0.29, "conduction_band_bottom_eV": 1.14}}, "host_static_permittivity_in_r²SCAN_principal_values": [5.9, 14.9, 14.9], "r²SCAN+rVV10": {"moments_and_shares": "within VASP's atomic spheres", "nearest_atoms_of_the_replaced_atom_Å": {"Mo": [2.4, 2.4, 2.4]}, "by_charge": {"0": {"no_atom_moved_in_this_functional": true, "nearest_atoms_Å": {"Mo": [2.01, 2.01, 2.02]}, "guest_off_its_site_Å": 0.61, "largest_move_of_a_host_atom_Å": 0.18, "the_cell's_moment_μB": 1, "moment_on_the_guest_μB": 0.21, "highest_filled_orbital": {"eV": -0.37, "percent_on_the_guest": 7}, "lowest_empty_orbital": {"eV": -0.09, "percent_on_the_guest": 16}}, "-1": {"no_atom_moved_in_this_functional": true, "nearest_atoms_Å": {"Mo": [2.02, 2.02, 2.03]}, "guest_off_its_site_Å": 0.56, "largest_move_of_a_host_atom_Å": 0.19, "the_cell's_moment_μB": 0, "highest_filled_orbital": {"eV": -0.21, "percent_on_the_guest": 13}, "lowest_empty_orbital": {"eV": 1.16, "percent_on_the_guest": 0}}}}, "HSE06": {"moments_and_shares": "Hirshfeld's and Voronoi's, in our DFT code", "nearest_atoms_of_the_replaced_atom_Å": {"Mo": [2.39, 2.39, 2.39]}, "by_charge": {"0": {"no_atom_moved_in_this_functional": true, "nearest_atoms_Å": {"Mo": [2.0, 2.0, 2.01]}, "guest_off_its_site_Å": 0.61, "largest_move_of_a_host_atom_Å": 0.18, "the_cell's_moment_μB": 1, "moment_on_the_guest_μB": 0.32, "highest_filled_orbital": {"eV": -0.47, "percent_on_the_guest": 6}, "lowest_empty_orbital": {"eV": 0.29, "percent_on_the_guest": 21}}, "-1": {"no_atom_moved_in_this_functional": true, "nearest_atoms_Å": {"Mo": [2.01, 2.01, 2.02]}, "guest_off_its_site_Å": 0.56, "largest_move_of_a_host_atom_Å": 0.19, "the_cell's_moment_μB": 0, "highest_filled_orbital": {"eV": -0.27, "percent_on_the_guest": 15}, "lowest_empty_orbital": {"eV": 1.49, "percent_on_the_guest": 0}}}}, "DD-RSH-CAM": {"moments_and_shares": "Hirshfeld's and Voronoi's, in our DFT code", "nearest_atoms_of_the_replaced_atom_Å": {"Mo": [2.39, 2.39, 2.39]}, "by_charge": {"0": {"no_atom_moved_in_this_functional": true, "nearest_atoms_Å": {"Mo": [2.0, 2.0, 2.01]}, "guest_off_its_site_Å": 0.61, "largest_move_of_a_host_atom_Å": 0.18, "the_cell's_moment_μB": 1, "moment_on_the_guest_μB": 0.36, "highest_filled_orbital": {"eV": -0.46, "percent_on_the_guest": 5}, "lowest_empty_orbital": {"eV": 0.38, "percent_on_the_guest": 21}}, "-1": {"no_atom_moved_in_this_functional": true, "nearest_atoms_Å": {"Mo": [2.01, 2.01, 2.02]}, "guest_off_its_site_Å": 0.56, "largest_move_of_a_host_atom_Å": 0.19, "the_cell's_moment_μB": 0, "highest_filled_orbital": {"eV": -0.26, "percent_on_the_guest": 15}, "lowest_empty_orbital": {"eV": 1.5, "percent_on_the_guest": 0}}}}}, "structure": {"host": {"relaxed_in": "r²SCAN+rVV10", "relaxed_by": "our DFT code", "cell": {"a": 3.175, "c": 18.585}, "sites": [["Mo", "3a", 0, 0, 0], ["S", "3a", 0, 0, 0.2497], ["S", "3a", 0, 0, 0.417]], "starting_structure": "a measured one from the Crystallography Open Database"}, "defect_in_r²SCAN+rVV10": {"supercell_vectors_Å": [[6.351, -3.667, -6.195], [0.0, 7.333, -6.195], [6.351, 3.667, 6.195]], "the_16_nearest_atoms_from_the_guest_by_charge_Å": {"0": [["Mo", -1.51, 0.87, 0.99], ["Mo", 1.51, 0.87, 0.99], ["Mo", 0.0, -1.75, 0.99], ["S", 0.0, 0.0, 2.68], ["S", 3.13, 0.0, -0.59], ["S", -3.13, 0.0, -0.59], ["S", 1.56, 2.71, -0.58], ["S", -1.56, 2.71, -0.58], ["S", 1.56, -2.71, -0.59], ["S", -1.56, -2.71, -0.59], ["Mo", 0.0, 3.66, 0.96], ["Mo", -3.17, -1.83, 0.95], ["Mo", 3.17, -1.83, 0.95], ["S", 3.17, 0.0, 2.51], ["S", -3.17, 0.0, 2.51], ["S", 1.59, 2.75, 2.51]], "-1": [["Mo", -1.5, 0.86, 1.04], ["Mo", 1.5, 0.86, 1.04], ["Mo", 0.0, -1.73, 1.05], ["S", 0.0, 0.0, 2.74], ["S", -1.56, 2.69, -0.54], ["S", -1.55, -2.7, -0.55], ["S", 1.57, 2.69, -0.54], ["S", 1.55, -2.7, -0.55], ["S", -3.12, 0.0, -0.54], ["S", 3.12, 0.0, -0.54], ["Mo", 0.0, 3.65, 1.01], ["Mo", -3.16, -1.83, 1.01], ["Mo", 3.17, -1.83, 1.01], ["S", 1.59, 2.74, 2.56], ["S", -1.59, 2.74, 2.56], ["S", -3.17, 0.01, 2.56]]}}}, "notes": {"on all the methods": ["Charges from +1 to −1 were calculated, in a supercell of 48 atoms whose images lie 9.6 Å apart. There, at one mean-value k-point, away from Γ, VASP relaxed 28 defect structures with PBEsol, and then, with r²SCAN+rVV10, the best at each charge that the defect held. A relaxation stops, often at its first step in the second functional, once it is predicted to gain under 4 meV more in the first or 8 meV in the second (16 after its first step), and that gain is counted. One that runs out of steps may have up to 50 meV left. The size correction (after Kumagai and Oba) uses a static permittivity of 5.9 to 14.9 by axis. That correction takes the crystal as uniform, and served for the search's comparisons of sites, structures and spins in PBEsol and r²SCAN+rVV10, and for relaxation energies. For the formation energies and levels it was then replaced, in each functional and supercell, by a like correction for a Gaussian charge in a stack of dielectric slabs, one for each layer, with 0.7 Å of vacuum between them and the same overall permittivities. That includes a dipole across the nearest gap between layers, whose size was matched to the far atoms' potentials. None of the tests against measurements used the slabs. Of the structures in PBEsol, 8 began from random distortions on the reported site, at charges of 0 and −1. Where PBEsol left other forms near the best there, the lowest few were relaxed in r²SCAN+rVV10 too. That stage found no clearly lower state that is counted. Each of two sites of S had its own search through the charges. The numbers here are for the site S1, on which the defect costs least in r²SCAN+rVV10, to within 0.05 eV, at a charge of −1.", "Each layer's mean position in its plane was held, since in a supercell one defect can make whole layers slide, as it couldn't in a large crystal.", "The levels on the other site are only for information, and are from r²SCAN+rVV10's energies in the first supercell, counted from HSE06's valence-band top. On S2 it costs 0.01 eV more in mid-gap, and has (0/−1) shallow, about 0.083 eV from the valence-band top by a hydrogen-like model.", "Only the nearest neighbours are listed, so longer bonds may be left out.", "An element's sites are numbered in the order in which the structure lists them.", "Every value leaves out spin–orbit coupling, which in r²SCAN+rVV10 narrows the host's gap by 0.03 eV (3%).", "The host was relaxed with its symmetry kept. On a coarser k-mesh that both codes took, VASP's gap with the supercell's PAW files differs from our DFT code's in HSE06 by +0.014 eV (+1.0%), and in DD-RSH-CAM by +0.005 eV (+0.4%).", "DD-RSH-CAM's share of exact exchange comes from the electronic permittivity in r²SCAN, and wasn't made self-consistent. Fitted to the screening in the random-phase approximation on r²SCAN's bands, its inverse range is 1.39 Å⁻¹.", "The search can still miss a lower structure. In 91 settled defects of a random sample, twelve further random starting structures at each charge that they held lowered the least energy at some Fermi level by over 0.1 eV in 11, in r²SCAN's first supercell. The median of those falls was 0.4 eV (17% of the gap), and the largest 1.9 eV. Counting unstable charges too, 27 of 424 states fell by over 0.1 eV. This record's values include no such further random structures.", "To scale any error here, 0.1 eV is 7% of this crystal's gap in HSE06. The tests and other runs of ours that the methods' notes cite mostly used earlier builds of the programs."], "on r²SCAN+rVV10": ["Aligned by the mean electrostatic potential, HSE06's valence-band top lies 0.29 eV below r²SCAN+rVV10's, and its conduction-band bottom 0.11 eV above r²SCAN+rVV10's, whose gap is 1.03 eV with the supercell's settings. Unless it is said below, a deep level stays put while those edges move, so its depth changes by that edge's shift.", "With r²SCAN+rVV10, VASP also relaxed the states that are stable or nearly so in a larger supercell, of 96 atoms whose images lie 12.7 Å apart, and corrected them likewise. That changed their energies by −0.10 eV at 0 and +0.03 eV at −1. In that cell they and the perfect crystal were last relaxed with four k-points in place of one, which by itself changed their energies by up to 0.01 eV, except that a state with a trapped or a widely spread carrier kept one, and takes that change from a state without it. The results include those changes, while the structures are the first cell's. Any other charge takes the change of the nearest one that was repeated. Counting from the valence-band top, the first cell alone gave (0/−1) shallow, about 0.083 eV from the valence-band top by a hydrogen-like model.", "At a charge of 0 the hole has a wide orbital made of the band's own states, so that hole's energy is counted from the valence-band top, and moves with it from r²SCAN to HSE06.", "At a charge of −1, it has 3 Mo at 2.02 Å, where S had 3 Mo at 2.40 Å, and lies 0.6 Å off the site. At a charge of 0, with one unpaired electron, it has 3 Mo at 2.01 Å, where S had 3 Mo at 2.40 Å, and lies 0.6 Å off the site.", "With the Fermi level at the valence-band top, the formation energy is 2.18 eV at a charge of +1. By these runs that charge is never stable, and in a larger cell the defect may not keep it.", "N₂ is taken as no richer than at 1000 K and 1 bar, and all else is at 0 K.", "The level (0/−1) is probably shallow, since nearly all of its depth is the correction for the cell's size.", "The chemical potentials rest on energies at 0 K in r²SCAN+rVV10, by our DFT code, of the elements, the host and any competing phases, each relaxed within its symmetry and searched for lower magnetic states in small cells. Those phases were picked from lists of known and predicted crystals by earlier calculations and learned potentials' estimates, so one may have been missed. Unmeasured cells that seem to be only the host with a little of the guest weren't counted.", "The potentials depend on a compound of which our lists have no measured structure. If it isn't really so stable, the defect would usually cost less."], "on HSE06": ["Our DFT code then relaxed the perfect cell and three of the defect's structures in HSE06, on the same lattice but without dispersion forces. The perfect cell's atoms moved by up to 0.02 Å, which gained 0.12 eV, and the defect's structures were given the same moves beforehand. The valence-band top and the gap of 1.30 eV are HSE06's by our DFT code for the crystal's own cell, whose atoms were relaxed likewise, but on a k-mesh and with its symmetry kept. That narrowed the gap by 0.13 eV.", "A carrier is widely spread in the hybrid. In so small a cell such a hole's exchange with itself and the size correction tend to make its level too deep, and it may really be shallow.", "At each structure's end our DFT code searched for a lower electronic state, with the net spin free. The atoms were held in that search, so it can miss a state that is lower only once they have moved. For the states that count it found none more than 0.03 eV lower.", "With r²SCAN+rVV10, VASP also relaxed the states that are stable or nearly so in a larger supercell, of 96 atoms whose images lie 12.7 Å apart, and corrected them likewise. That changed their energies by −0.10 eV at 0 and +0.03 eV at −1. In that cell they and the perfect crystal were last relaxed with four k-points in place of one, which by itself changed their energies by up to 0.01 eV, except that a state with a trapped or a widely spread carrier kept one, and takes that change from a state without it. HSE06 wasn't run in that cell, and its energies at those charges are given the same changes. Any other charge takes the change of the nearest one that was repeated.", "As the Fermi level rises through the gap, the defect's charge goes from 0 to −1. (0/−1) lies 0.26 eV above the valence-band top and 1.04 eV below the conduction-band bottom. No positive state was found to be stable in the gap (though the crossing (+1/0) lies only 0.37 eV inside the valence band).", "Counting from the valence-band top, the study from r²SCAN+rVV10's energies, in HSE06's gap of 1.43 eV on r²SCAN's structure, has (0/−1) at 0.11 eV.", "At a charge of −1, it has 3 Mo at 2.01 Å, where S had 3 Mo at 2.39 Å, and lies 0.6 Å off the site. At a charge of 0, with one unpaired electron and 31% of the atoms' spin on one N, it has 3 Mo at 2.00 Å, where S had 3 Mo at 2.39 Å, and lies 0.6 Å off the site.", "The defect's own relaxation in HSE06 gained 0.00 eV at +1, 0.00 eV at 0 and 0.00 eV at −1. At a charge of 0 a carrier has a wide orbital, which in so small a cell gains up to 0.15 eV too much by exchange with itself, so it may be bound that much less.", "The following capture's numbers are only for information, and aren't settled, since a carrier has a wide orbital, which so small a cell confines. At a charge of 0 the defect can capture an electron from the conduction-band bottom, which frees 1.04 eV. The atoms then move, by 0.5 amu^½ Å in mass-weighted distance, and give 0.05 eV to phonons, so the emission peaks at 0.99 eV. They relax too little within the cell for the phonons' energy to be told from noise, but by a classical estimate the band is 0.12 eV wide at half its height at 300 K. As it came, that energy is 49 meV, for a Huang–Rhys factor of 1.0, which is only for information. The two states' parabolas cross 4.9 eV up, which is the classical barrier to capture without light. Any error in HSE06's gap passes into these energies."], "on DD-RSH-CAM": ["Our DFT code then relaxed the perfect cell and three of the defect's structures in DD-RSH-CAM, on the same lattice but without dispersion forces. The perfect cell's atoms moved by up to 0.02 Å, which gained 0.13 eV, and the defect's structures were given the same moves beforehand. The valence-band top and the gap of 1.32 eV are DD-RSH-CAM's by our DFT code for the crystal's own cell, whose atoms were relaxed likewise, but on a k-mesh and with its symmetry kept. That narrowed the gap by 0.13 eV. DD-RSH-CAM's share of exact exchange falls from 100% at short range to 8% at long range, which is the inverse of the crystal's electronic permittivity, and is half way between at 0.3 Å. Where a band edge is made of d levels whose shell isn't full, DD-RSH-CAM's gap can be far too wide: by 1 to 3 eV in the monoxides from MnO to NiO (Liu et al., 2020, J. Phys.: Condens. Matter 32, 015502). In our tests it is 0.7 eV too wide in TiO₂, whose shell is empty, and in LiCoO₂, whose cobalt has no moment, it is 6.5 eV where HSE06 gives 4.2.", "A carrier is widely spread in the hybrid. In so small a cell such a hole's exchange with itself and the size correction tend to make its level too deep, and it may really be shallow.", "At each structure's end our DFT code searched for a lower electronic state, with the net spin free. The atoms were held in that search, so it can miss a state that is lower only once they have moved. For the states that count it found none more than 0.03 eV lower.", "With r²SCAN+rVV10, VASP also relaxed the states that are stable or nearly so in a larger supercell, of 96 atoms whose images lie 12.7 Å apart, and corrected them likewise. That changed their energies by −0.10 eV at 0 and +0.03 eV at −1. In that cell they and the perfect crystal were last relaxed with four k-points in place of one, which by itself changed their energies by up to 0.01 eV, except that a state with a trapped or a widely spread carrier kept one, and takes that change from a state without it. DD-RSH-CAM wasn't run in that cell, and its energies at those charges are given the same changes. Any other charge takes the change of the nearest one that was repeated.", "As the Fermi level rises through the gap, the defect's charge goes from 0 to −1. (0/−1) lies 0.32 eV above the valence-band top and 1.01 eV below the conduction-band bottom. No positive state was found to be stable in the gap (though the crossing (+1/0) lies only 0.33 eV inside the valence band).", "Counting from the valence-band top, the study from r²SCAN+rVV10's energies, in HSE06's gap of 1.4 eV, has (0/−1) at 0.11 eV. That puts (0/−1) 1.31 eV below HSE06's conduction-band bottom.", "At a charge of −1, it has 3 Mo at 2.01 Å, where S had 3 Mo at 2.39 Å, and lies 0.6 Å off the site. At a charge of 0, with one unpaired electron and 33% of the atoms' spin on one N, it has 3 Mo at 2.00 Å, where S had 3 Mo at 2.39 Å, and lies 0.6 Å off the site.", "The defect's own relaxation in DD-RSH-CAM gained 0.01 eV at +1, 0.00 eV at 0 and 0.00 eV at −1. At a charge of 0 a carrier has a wide orbital, which in so small a cell gains up to 0.17 eV too much by exchange with itself, so it may be bound that much less.", "The following capture's numbers are only for information, and aren't settled, since a carrier has a wide orbital, which so small a cell confines. At a charge of 0 the defect can capture an electron from the conduction-band bottom, which frees 1.01 eV. The atoms then move, by 0.5 amu^½ Å in mass-weighted distance, and give 0.05 eV to phonons, so the emission peaks at 0.96 eV. They relax too little within the cell for the phonons' energy to be told from noise, but by a classical estimate the band is 0.12 eV wide at half its height at 300 K. As it came, that energy is 47 meV, for a Huang–Rhys factor of 1.1, which is only for information. The two states' parabolas cross 4.6 eV up, which is the classical barrier to capture without light. Any error in DD-RSH-CAM's gap passes into these energies."]}, "run_times": ["HSE06 single point, with a search for lower states, in our DFT code, 2 runs (48 atoms): 263 to 339 s each on 8 vCPUs (AMD EPYC).", "HSE06 relaxation, with a search for lower states, in our DFT code, 4 runs (48 atoms): 281 to 880 s each on 8 vCPUs (AMD EPYC, Intel Xeon).", "HSE06 band edges of the host in our DFT code, 2 runs (3 atoms): 21 to 26 s each on 16 vCPUs (Intel Xeon).", "HSE06 relaxation of the host's own cell in our DFT code (3 atoms): 12 s on 8 vCPUs (AMD EPYC).", "DD-RSH-CAM single point, with a search for lower states, in our DFT code, 2 runs (48 atoms): 143 to 337 s each on 8 vCPUs (AMD EPYC, Intel Xeon).", "DD-RSH-CAM relaxation, with a search for lower states, in our DFT code, 4 runs (48 atoms): 166 to 1,002 s each on 8 vCPUs (AMD EPYC, Intel Xeon).", "DD-RSH-CAM band edges of the host in our DFT code, 2 runs (3 atoms): 18 to 34 s each on 16 vCPUs (AMD EPYC, Intel Xeon).", "DD-RSH-CAM relaxation of the host's own cell in our DFT code (3 atoms): 15 s on 8 vCPUs (Intel Xeon).", "HSE06 single point of a reference in our DFT code, 2 runs (2 to 32 atoms): 8 to 83 s each on 8 vCPUs (AMD EPYC).", "r²SCAN+rVV10 single point, with a search for lower states, in our DFT code, 3 runs (48 atoms): 51 to 176 s each on 8 vCPUs (AMD EPYC, Intel Xeon).", "r²SCAN+rVV10 single point of a reference in our DFT code, 2 runs (2 to 32 atoms): 3 to 7 s each on 8 vCPUs (AMD EPYC)."]}